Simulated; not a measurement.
{"material": "amorphous Y₂O₃ on SiGe₃", "family": "amorphous insulators on silicon, germanium and other cubic channels", "design": {"channel": "SiGe3", "host": "Y", "guest": null, "share": 0.1, "nitrogen": 0}, "what": "one periodic stack of amorphous Y₂O₃ and SiGe₃(001), with two interfaces", "formula": "Y46Ge64O85Si24", "method": "A stack is periodic, with two abrupt interfaces on SiGe₃(001), and has no native oxide, interlayer, hydrogen or fixed charge. The insulator has just enough extra anions to take the electrons of the faces' cut bonds. The channel is an unstrained, ordered cell of eight atoms, and not a random alloy. The insulator was melted and quenched between the faces by the learned potential PET-MAD, with every mass set to 25 u, under restraints that keep the channel whole, its back bonds free of anions, the anions apart and the film unpolarised. Then r²SCAN relaxed it for up to about eight steps at one k-point, with the channel's inner planes held, and lined up the two sides by the potentials at their atoms. The insulator's edges are medians over 6 cells of the glass alone, which PET-MAD quenched and r²SCAN relaxed. They are from PBE0 with 1/ε∞ of exact exchange, in one snapshot of PET-MAD's zero-point and 300 K vibrations. The channel's edges are HSE06's at r²SCAN's lattice, with the valence edge raised as spin–orbit coupling raises r²SCAN's. The code is our DFT code, but for the channel's lattice and spin–orbit shift and the glass's ε∞, which are VASP's.", "check_against_measurements": {"summary": "This method failed its check, against internal photoemission from one group on 12 channels and photoemission from seven groups on silicon. Between channels, a change in the insulator's conduction edge over the channel's valence edge was 0.68 eV off (root mean square), where 0.5 was allowed and predicting no change gives 0.70. A change of insulator was 0.69 eV off for electrons, against 0.64, and 0.87 for holes, against 0.92. Without silica, both were about twice as far off as predicting no change. Against internal photoemission, the conduction edges of insulators other than silica lay 0.5 eV too low on silicon, on average, and 0.5 eV too high on germanium. Barriers for holes were 0.7 eV too high on average, and Al₂O₃'s and HfO₂'s on silicon 0.9 to 2.3 eV too high. Nine of the alloy channels weren't compared, SiGe among them. The channel's gap, which the barrier for electrons subtracts, is unchecked, as are the density, the permittivity and the bonds.", "properties": {}}, "caveats": ["The potential feels no long-range field, and it sets where the ions near the interface end up, and so the interface's dipole. Melting eight pairs again in r²SCAN moved their mean barriers by up to 0.7 eV, and the standard errors leave that out.", "A stack has a gap if r²SCAN gives it over 0.3 eV at its one k-point. The others are averaged in, and the mean is unsound if they are the majority.", "By our own rule, a cell is partly crystallised if its cations' strongest Bragg peak is over half a perfect crystal's. Glassy ones have 0.15 to 0.4 of it, and some lie between.", "The hybrid's gaps of these glasses can miss those of real films by about 2 eV either way. Silica's is 9.9 eV against a measured 8.9 (Afanas'ev and Stesmans, 2000)."], "this_stack": {"electron_barrier_ev": 2.688, "hole_barrier_ev": 1.957, "r2scan_gap_at_one_k_point_ev": 1.015}, "mean_of_all_stacks": {"electron_barrier_ev": 2.271, "hole_barrier_ev": 2.374, "percent_with_a_gap": 100.0}, "partly_crystallised": false, "strongest_bragg_peak_of_the_cations": 0.273, "mean_atom_of_the_channel_faces": {"bonds_to_insulator_anions": 1.938, "bonds_to_insulator_cations": 0.0, "bonds_along_the_face": 0.125, "share_with_under_four_bonds": 0.0}, "largest_force_left_ev_angstrom": 1.646, "quench_ps": 13.8, "structure_from_learned_potential": {"lattice_angstrom": [[11.229, 0.0, 0.0], [0.0, 11.229, 0.0], [0.0, 0.0, 31.575]], "sites_fractional": [["Ge", 0.0043, 0.9783, 0.4452], ["Ge", 0.2534, 0.2745, 0.4433], ["Ge", 0.0281, 0.5177, 0.4456], ["Ge", 0.2438, 0.7284, 0.4404], ["Ge", 0.5197, 0.0181, 0.4447], ["Ge", 0.7353, 0.2294, 0.45], ["Ge", 0.4804, 0.4894, 0.4342], ["Ge", 0.7775, 0.7794, 0.4425], ["Ge", 0.3684, 0.1235, 0.4024], ["Ge", 0.3708, 0.6246, 0.391], ["Ge", 0.8768, 0.119, 0.4033], ["Ge", 0.8819, 0.6268, 0.4011], ["Si", 0.1244, 0.3818, 0.3973], ["Si", 0.1344, 0.8723, 0.3988], ["Si", 0.6375, 0.3757, 0.4019], ["Si", 0.6339, 0.8857, 0.399], ["Si", 0.2512, 0.9999, 0.3565], ["Si", 0.2452, 0.4971, 0.3525], ["Si", 0.7542, 0.0037, 0.3555], ["Si", 0.7539, 0.5018, 0.3577], ["Ge", 0.9981, 0.2497, 0.3576], ["Ge", 0.0037, 0.7525, 0.3557], ["Ge", 0.5031, 0.2514, 0.3583], ["Ge", 0.5075, 0.7577, 0.3555], ["Ge", 0.1264, 0.1236, 0.3112], ["Ge", 0.3736, 0.3764, 0.3112], ["Ge", 0.1264, 0.6236, 0.3112], ["Ge", 0.3736, 0.8764, 0.3112], ["Ge", 0.6264, 0.1236, 0.3112], ["Ge", 0.8736, 0.3764, 0.3112], ["Ge", 0.6264, 0.6236, 0.3112], ["Ge", 0.8736, 0.8764, 0.3112], ["Ge", 0.0014, 0.9986, 0.2657], ["Ge", 0.2486, 0.2514, 0.2657], ["Ge", 0.0014, 0.4986, 0.2657], ["Ge", 0.2486, 0.7514, 0.2657], ["Ge", 0.5014, 0.9986, 0.2657], ["Ge", 0.7486, 0.2514, 0.2657], ["Ge", 0.5014, 0.4986, 0.2657], ["Ge", 0.7486, 0.7514, 0.2657], ["Ge", 0.3736, 0.1236, 0.2213], ["Ge", 0.3736, 0.6236, 0.2213], ["Ge", 0.8736, 0.1236, 0.2213], ["Ge", 0.8736, 0.6236, 0.2213], ["Si", 0.1264, 0.3764, 0.2213], ["Si", 0.1264, 0.8764, 0.2213], ["Si", 0.6264, 0.3764, 0.2213], ["Si", 0.6264, 0.8764, 0.2213], ["Si", 0.2486, 0.9986, 0.1778], ["Si", 0.2486, 0.4986, 0.1778], ["Si", 0.7486, 0.9986, 0.1778], ["Si", 0.7486, 0.4986, 0.1778], ["Ge", 0.0014, 0.2514, 0.1778], ["Ge", 0.0014, 0.7514, 0.1778], ["Ge", 0.5014, 0.2514, 0.1778], ["Ge", 0.5014, 0.7514, 0.1778], ["Ge", 0.1264, 0.1236, 0.1334], ["Ge", 0.3736, 0.3764, 0.1334], ["Ge", 0.1264, 0.6236, 0.1334], ["Ge", 0.3736, 0.8764, 0.1334], ["Ge", 0.6264, 0.1236, 0.1334], ["Ge", 0.8736, 0.3764, 0.1334], ["Ge", 0.6264, 0.6236, 0.1334], ["Ge", 0.8736, 0.8764, 0.1334], ["Ge", 0.0032, 0.998, 0.0855], ["Ge", 0.2541, 0.2508, 0.0858], ["Ge", 0.0015, 0.5039, 0.089], ["Ge", 0.2479, 0.7545, 0.0892], ["Ge", 0.5079, 0.9935, 0.0898], ["Ge", 0.7458, 0.2536, 0.0862], ["Ge", 0.5008, 0.503, 0.0835], ["Ge", 0.7442, 0.7558, 0.0851], ["Ge", 0.3901, 0.1175, 0.0446], ["Ge", 0.3688, 0.6392, 0.0417], ["Ge", 0.8644, 0.1166, 0.042], ["Ge", 0.8823, 0.6313, 0.0429], ["Si", 0.136, 0.3943, 0.0454], ["Si", 0.1483, 0.8888, 0.0421], ["Si", 0.6376, 0.3861, 0.0376], ["Si", 0.6317, 0.8938, 0.0401], ["Si", 0.299, 0.9804, 0.9951], ["Si", 0.2306, 0.5339, 0.9959], ["Si", 0.7618, 0.052, 0.9768], ["Si", 0.7926, 0.4895, 0.9947], ["Ge", 0.9928, 0.2717, 0.0103], ["Ge", 0.0325, 0.7506, 0.0012], ["Ge", 0.5269, 0.2311, 0.9983], ["Ge", 0.4629, 0.8038, 0.0005], ["O", 0.6047, 0.8427, 0.8152], ["O", 0.4093, 0.1905, 0.5359], ["O", 0.2672, 0.46, 0.5556], ["O", 0.9751, 0.7394, 0.7918], ["O", 0.1449, 0.619, 0.4629], ["O", 0.6102, 0.1372, 0.465], ["Y", 0.2451, 0.0886, 0.6418], ["O", 0.5504, 0.4039, 0.7132], ["O", 0.3241, 0.7061, 0.6888], ["O", 0.5179, 0.7221, 0.9559], ["Y", 0.1032, 0.0408, 0.7303], ["O", 0.9309, 0.1605, 0.7057], ["O", 0.2416, 0.9624, 0.5856], ["O", 0.727, 0.9791, 0.54], ["O", 0.7882, 0.2723, 0.8713], ["O", 0.2866, 0.2645, 0.8684], ["O", 0.4887, 0.9484, 0.4933], ["Y", 0.6933, 0.1158, 0.8939], ["O", 0.9266, 0.9608, 0.5888], ["Y", 0.3397, 0.852, 0.7346], ["O", 0.1915, 0.2199, 0.59], ["O", 0.0493, 0.1564, 0.7828], ["O", 0.5411, 0.9447, 0.6022], ["O", 0.8258, 0.0051, 0.8566], ["Y", 0.0041, 0.6286, 0.9071], ["O", 0.7196, 0.4514, 0.6272], ["O", 0.342, 0.7467, 0.7937], ["Y", 0.588, 0.5816, 0.5938], ["O", 0.3098, 0.4766, 0.9592], ["Y", 0.7191, 0.4758, 0.8634], ["O", 0.0192, 0.7029, 0.6542], ["Y", 0.6692, 0.7695, 0.7114], ["O", 0.8737, 0.3683, 0.7749], ["O", 0.858, 0.1132, 0.9435], ["Y", 0.1645, 0.5901, 0.6756], ["Y", 0.0486, 0.3341, 0.7399], ["O", 0.7939, 0.6032, 0.7104], ["O", 0.5586, 0.6387, 0.7475], ["O", 0.1194, 0.4027, 0.7979], ["O", 0.116, 0.6343, 0.8525], ["Y", 0.0809, 0.8408, 0.6081], ["O", 0.0242, 0.1645, 0.8723], ["Y", 0.2487, 0.2615, 0.9369], ["O", 0.6437, 0.1422, 0.9715], ["O", 0.0775, 0.0008, 0.658], ["O", 0.2999, 0.4391, 0.6943], ["Y", 0.3929, 0.8051, 0.6244], ["O", 0.4501, 0.7013, 0.5623], ["Y", 0.8508, 0.5993, 0.6413], ["Y", 0.4263, 0.3828, 0.5253], ["Y", 0.9546, 0.7481, 0.7215], ["O", 0.2539, 0.9939, 0.7787], ["O", 0.7973, 0.2414, 0.5008], ["Y", 0.8899, 0.6423, 0.5319], ["O", 0.887, 0.3815, 0.9817], ["O", 0.5486, 0.9351, 0.726], ["Y", 0.5664, 0.0772, 0.5504], ["O", 0.1292, 0.84, 0.7342], ["Y", 0.9705, 0.9736, 0.9], ["O", 0.43, 0.2662, 0.9584], ["Y", 0.9236, 0.1081, 0.6376], ["Y", 0.4769, 0.3044, 0.8449], ["Y", 0.5961, 0.3173, 0.6509], ["Y", 0.7649, 0.0689, 0.7241], ["Y", 0.1568, 0.801, 0.8106], ["O", 0.862, 0.7581, 0.8836], ["O", 0.5941, 0.4341, 0.8115], ["Y", 0.8779, 0.1908, 0.8167], ["O", 0.0706, 0.2247, 0.9655], ["Y", 0.1859, 0.1151, 0.8312], ["O", 0.0417, 0.5445, 0.7284], ["Y", 0.2374, 0.6541, 0.5442], ["Y", 0.7417, 0.8805, 0.6041], ["Y", 0.2948, 0.3689, 0.627], ["Y", 0.2353, 0.1052, 0.5361], ["Y", 0.0668, 0.3773, 0.566], ["O", 0.4117, 0.2095, 0.652], ["O", 0.5528, 0.7034, 0.6516], ["O", 0.1917, 0.2604, 0.4935], ["O", 0.1172, 0.4138, 0.9121], ["Y", 0.5366, 0.0391, 0.6651], ["O", 0.0525, 0.7263, 0.5493], ["O", 0.5761, 0.3885, 0.9002], ["O", 0.2044, 0.1961, 0.7053], ["O", 0.9087, 0.4913, 0.5748], ["Y", 0.5447, 0.0313, 0.7968], ["O", 0.257, 0.0495, 0.9537], ["Y", 0.9662, 0.5445, 0.803], ["O", 0.3909, 0.5211, 0.8583], ["O", 0.4249, 0.2028, 0.7852], ["Y", 0.8887, 0.0692, 0.5324], ["O", 0.9875, 0.8041, 0.9517], ["O", 0.0583, 0.035, 0.4938], ["O", 0.6017, 0.4403, 0.5448], ["O", 0.8015, 0.7851, 0.6603], ["O", 0.7581, 0.6883, 0.5816], ["O", 0.9733, 0.4816, 0.4954], ["O", 0.9157, 0.4853, 0.8728], ["O", 0.8137, 0.8786, 0.7455], ["Y", 0.7059, 0.7464, 0.9273], ["O", 0.7171, 0.1136, 0.7876], ["Y", 0.2097, 0.4565, 0.8542], ["O", 0.3832, 0.3698, 0.4543], ["Y", 0.7994, 0.813, 0.8184], ["O", 0.2331, 0.7075, 0.6087], ["O", 0.7714, 0.6045, 0.8067], ["O", 0.6095, 0.64, 0.8811], ["O", 0.725, 0.9361, 0.9482], ["O", 0.4847, 0.5628, 0.4828], ["Y", 0.3951, 0.2727, 0.724], ["Y", 0.7642, 0.3485, 0.5646], ["Y", 0.6998, 0.4767, 0.7554], ["O", 0.4652, 0.461, 0.6273], ["O", 0.3567, 0.9536, 0.6708], ["O", 0.3162, 0.7646, 0.4877], ["O", 0.1169, 0.9399, 0.8563], ["O", 0.7176, 0.7141, 0.4883], ["O", 0.7659, 0.5669, 0.9526], ["O", 0.1162, 0.4447, 0.6289], ["Y", 0.5157, 0.7507, 0.5026], ["O", 0.1241, 0.6243, 0.978], ["O", 0.5368, 0.1183, 0.8584], ["Y", 0.5102, 0.6638, 0.8158], ["O", 0.749, 0.0263, 0.6539], ["Y", 0.4742, 0.5352, 0.9197], ["O", 0.649, 0.211, 0.5931], ["Y", 0.4579, 0.565, 0.6932], ["Y", 0.9533, 0.3071, 0.9118], ["O", 0.9293, 0.2235, 0.5772], ["O", 0.6108, 0.1794, 0.702], ["O", 0.8909, 0.8765, 0.4654]]}, "structure_after_r2scan": {"lattice_angstrom": [[11.229, 0.0, 0.0], [0.0, 11.229, 0.0], [0.0, 0.0, 31.575]], "sites_fractional": [["Ge", 0.9941, 0.9765, 0.4448], ["Ge", 0.2531, 0.2684, 0.4403], ["Ge", 0.0226, 0.5135, 0.4455], ["Ge", 0.2383, 0.7236, 0.4418], ["Ge", 0.5132, 0.0126, 0.4437], ["Ge", 0.7269, 0.2216, 0.4502], ["Ge", 0.4783, 0.4866, 0.4367], ["Ge", 0.7687, 0.7773, 0.4434], ["Ge", 0.3667, 0.1187, 0.4008], ["Ge", 0.3697, 0.6216, 0.3929], ["Ge", 0.872, 0.1185, 0.4029], ["Ge", 0.8778, 0.6269, 0.4019], ["Si", 0.1221, 0.3803, 0.3972], ["Si", 0.1299, 0.8696, 0.4003], ["Si", 0.6344, 0.3743, 0.4034], ["Si", 0.6299, 0.883, 0.3987], ["Si", 0.2474, 0.996, 0.356], ["Si", 0.2445, 0.4967, 0.3526], ["Si", 0.752, 0.0012, 0.3549], ["Si", 0.7516, 0.4996, 0.3578], ["Ge", 0.9965, 0.2486, 0.3569], ["Ge", 0.0015, 0.7503, 0.3558], ["Ge", 0.5022, 0.2504, 0.3582], ["Ge", 0.5043, 0.7545, 0.3553], ["Ge", 0.1264, 0.1236, 0.3112], ["Ge", 0.3736, 0.3764, 0.3112], ["Ge", 0.1264, 0.6236, 0.3112], ["Ge", 0.3736, 0.8764, 0.3112], ["Ge", 0.6264, 0.1236, 0.3112], ["Ge", 0.8736, 0.3764, 0.3112], ["Ge", 0.6264, 0.6236, 0.3112], ["Ge", 0.8736, 0.8764, 0.3112], ["Ge", 0.0014, 0.9986, 0.2657], ["Ge", 0.2486, 0.2514, 0.2657], ["Ge", 0.0014, 0.4986, 0.2657], ["Ge", 0.2486, 0.7514, 0.2657], ["Ge", 0.5014, 0.9986, 0.2657], ["Ge", 0.7486, 0.2514, 0.2657], ["Ge", 0.5014, 0.4986, 0.2657], ["Ge", 0.7486, 0.7514, 0.2657], ["Ge", 0.3736, 0.1236, 0.2213], ["Ge", 0.3736, 0.6236, 0.2213], ["Ge", 0.8736, 0.1236, 0.2213], ["Ge", 0.8736, 0.6236, 0.2213], ["Si", 0.1264, 0.3764, 0.2213], ["Si", 0.1264, 0.8764, 0.2213], ["Si", 0.6264, 0.3764, 0.2213], ["Si", 0.6264, 0.8764, 0.2213], ["Si", 0.2486, 0.9986, 0.1778], ["Si", 0.2486, 0.4986, 0.1778], ["Si", 0.7486, 0.9986, 0.1778], ["Si", 0.7486, 0.4986, 0.1778], ["Ge", 0.0014, 0.2514, 0.1778], ["Ge", 0.0014, 0.7514, 0.1778], ["Ge", 0.5014, 0.2514, 0.1778], ["Ge", 0.5014, 0.7514, 0.1778], ["Ge", 0.1264, 0.1236, 0.1334], ["Ge", 0.3736, 0.3764, 0.1334], ["Ge", 0.1264, 0.6236, 0.1334], ["Ge", 0.3736, 0.8764, 0.1334], ["Ge", 0.6264, 0.1236, 0.1334], ["Ge", 0.8736, 0.3764, 0.1334], ["Ge", 0.6264, 0.6236, 0.1334], ["Ge", 0.8736, 0.8764, 0.1334], ["Ge", 0.0007, 0.9989, 0.0859], ["Ge", 0.2502, 0.251, 0.0867], ["Ge", 0.0015, 0.5024, 0.089], ["Ge", 0.2455, 0.755, 0.0896], ["Ge", 0.5084, 0.9954, 0.0886], ["Ge", 0.7447, 0.2531, 0.088], ["Ge", 0.4987, 0.5022, 0.0852], ["Ge", 0.7511, 0.7479, 0.085], ["Ge", 0.3786, 0.1142, 0.0453], ["Ge", 0.3603, 0.6299, 0.0434], ["Ge", 0.8594, 0.1174, 0.0435], ["Ge", 0.8805, 0.6222, 0.0407], ["Si", 0.1287, 0.387, 0.0443], ["Si", 0.1398, 0.8851, 0.042], ["Si", 0.6305, 0.3802, 0.0408], ["Si", 0.6057, 0.8543, 0.0414], ["Si", 0.2892, 0.9762, 0.9967], ["Si", 0.2224, 0.5287, 0.9966], ["Si", 0.7443, 0.0443, 0.9836], ["Si", 0.778, 0.4776, 0.997], ["Ge", 0.9838, 0.2667, 0.009], ["Ge", 0.0268, 0.7463, 0.0005], ["Ge", 0.5125, 0.233, 0.0021], ["Ge", 0.439, 0.7902, 0.9978], ["O", 0.587, 0.8204, 0.8184], ["O", 0.39, 0.1698, 0.5395], ["O", 0.2432, 0.4429, 0.5565], ["O", 0.9572, 0.7239, 0.7926], ["O", 0.14, 0.6123, 0.4638], ["O", 0.5986, 0.1338, 0.465], ["Y", 0.2219, 0.0669, 0.641], ["O", 0.5327, 0.3818, 0.7135], ["O", 0.3051, 0.684, 0.6891], ["O", 0.4962, 0.7136, 0.9533], ["Y", 0.0816, 0.0192, 0.7297], ["O", 0.9069, 0.1366, 0.7058], ["O", 0.2155, 0.9436, 0.5847], ["O", 0.705, 0.9577, 0.539], ["O", 0.7869, 0.2676, 0.8691], ["O", 0.2714, 0.2451, 0.8688], ["O", 0.4752, 0.9408, 0.4911], ["Y", 0.6578, 0.158, 0.9007], ["O", 0.9024, 0.9388, 0.5885], ["Y", 0.3239, 0.8314, 0.7344], ["O", 0.1691, 0.2015, 0.5897], ["O", 0.0306, 0.1367, 0.7827], ["O", 0.5187, 0.9217, 0.601], ["O", 0.8073, 0.9913, 0.8547], ["Y", 0.993, 0.6312, 0.9048], ["O", 0.697, 0.4301, 0.6269], ["O", 0.3272, 0.7228, 0.7939], ["Y", 0.5636, 0.5566, 0.5928], ["O", 0.3005, 0.476, 0.9591], ["Y", 0.7109, 0.4575, 0.8596], ["O", 0.9981, 0.6797, 0.6548], ["Y", 0.6494, 0.7486, 0.7099], ["O", 0.8561, 0.3529, 0.7757], ["O", 0.8214, 0.081, 0.942], ["Y", 0.1443, 0.5697, 0.6765], ["Y", 0.0299, 0.3124, 0.7416], ["O", 0.7767, 0.5834, 0.7099], ["O", 0.5422, 0.6191, 0.7473], ["O", 0.1021, 0.3826, 0.8], ["O", 0.1052, 0.6204, 0.8513], ["Y", 0.058, 0.8197, 0.6083], ["O", 0.0089, 0.1475, 0.8728], ["Y", 0.2391, 0.2519, 0.9367], ["O", 0.6224, 0.1289, 0.9773], ["O", 0.0538, 0.9796, 0.6579], ["O", 0.2797, 0.4157, 0.6952], ["Y", 0.3719, 0.7806, 0.6251], ["O", 0.4283, 0.6821, 0.5632], ["Y", 0.8285, 0.5791, 0.6402], ["Y", 0.397, 0.3576, 0.5249], ["Y", 0.9345, 0.7278, 0.7212], ["O", 0.2328, 0.9689, 0.7797], ["O", 0.7873, 0.2276, 0.5013], ["Y", 0.8688, 0.6211, 0.5311], ["O", 0.8733, 0.3734, 0.9806], ["O", 0.5287, 0.9127, 0.7263], ["Y", 0.5468, 0.0588, 0.5515], ["O", 0.1109, 0.8181, 0.7337], ["Y", 0.949, 0.9616, 0.8978], ["O", 0.4267, 0.2813, 0.9599], ["Y", 0.8977, 0.0849, 0.6373], ["Y", 0.4548, 0.2885, 0.8401], ["Y", 0.5734, 0.2959, 0.6504], ["Y", 0.7392, 0.0463, 0.7234], ["Y", 0.1414, 0.787, 0.8087], ["O", 0.8406, 0.7524, 0.8866], ["O", 0.5746, 0.4229, 0.8103], ["Y", 0.858, 0.1625, 0.8172], ["O", 0.0546, 0.2103, 0.9642], ["Y", 0.1679, 0.0969, 0.8309], ["O", 0.0246, 0.5269, 0.7308], ["Y", 0.2183, 0.6375, 0.5439], ["Y", 0.7186, 0.8573, 0.603], ["Y", 0.2726, 0.3481, 0.6275], ["Y", 0.2149, 0.0871, 0.5358], ["Y", 0.0451, 0.3594, 0.5677], ["O", 0.3886, 0.1879, 0.6508], ["O", 0.533, 0.6794, 0.6515], ["O", 0.1994, 0.2481, 0.4913], ["O", 0.1132, 0.3975, 0.913], ["Y", 0.5141, 0.0162, 0.6642], ["O", 0.0293, 0.7051, 0.5498], ["O", 0.577, 0.3434, 0.8975], ["O", 0.1855, 0.1715, 0.7054], ["O", 0.8843, 0.4694, 0.5737], ["Y", 0.5295, 0.0099, 0.8001], ["O", 0.2571, 0.0486, 0.9552], ["Y", 0.9536, 0.5285, 0.8014], ["O", 0.3836, 0.4845, 0.8626], ["O", 0.4035, 0.1785, 0.7852], ["Y", 0.8684, 0.0466, 0.5317], ["O", 0.9837, 0.8, 0.951], ["O", 0.0454, 0.0292, 0.4944], ["O", 0.5735, 0.4076, 0.5459], ["O", 0.7815, 0.7629, 0.6587], ["O", 0.7319, 0.6651, 0.5799], ["O", 0.9662, 0.4707, 0.4944], ["O", 0.9039, 0.4819, 0.8759], ["O", 0.7922, 0.8575, 0.7455], ["Y", 0.6826, 0.7286, 0.9276], ["O", 0.6946, 0.0965, 0.7863], ["Y", 0.197, 0.4435, 0.8544], ["O", 0.3822, 0.3628, 0.4533], ["Y", 0.783, 0.7983, 0.8178], ["O", 0.2103, 0.6875, 0.609], ["O", 0.7559, 0.588, 0.8068], ["O", 0.5968, 0.6093, 0.8837], ["O", 0.7057, 0.9035, 0.981], ["O", 0.4761, 0.5595, 0.4852], ["Y", 0.3777, 0.2459, 0.7229], ["Y", 0.7432, 0.3254, 0.5652], ["Y", 0.6837, 0.4583, 0.7537], ["O", 0.4428, 0.44, 0.6285], ["O", 0.3343, 0.9322, 0.6706], ["O", 0.3041, 0.7584, 0.4904], ["O", 0.0969, 0.9217, 0.8557], ["O", 0.707, 0.7077, 0.488], ["O", 0.7273, 0.5533, 0.9575], ["O", 0.0929, 0.4229, 0.6307], ["Y", 0.503, 0.7454, 0.506], ["O", 0.1174, 0.6197, 0.9789], ["O", 0.5232, 0.108, 0.8594], ["Y", 0.4965, 0.6418, 0.8157], ["O", 0.7234, 0.0001, 0.6543], ["Y", 0.473, 0.4942, 0.9225], ["O", 0.6348, 0.1844, 0.5953], ["Y", 0.4379, 0.5419, 0.6937], ["Y", 0.9476, 0.3001, 0.9095], ["O", 0.9075, 0.2015, 0.5781], ["O", 0.5821, 0.1572, 0.7018], ["O", 0.8763, 0.8816, 0.4662]]}, "definitions": "The barrier for holes is the channel's valence edge less the insulator's, and that for electrons is the insulator's conduction edge less the channel's. By our own rule, the glass's valence edge passes over one filled level for every 20 anions, which in oxides usually puts it 0.2 to 0.7 eV under the highest, and with nitrogen can put it further. Its conduction edge passes over up to as many empty levels that are spread over fewer than ten atoms.", "run_times": ["r²SCAN and HSE06 on the channel's crystal in our DFT code (8 atoms): 227 s on 16 vCPUs (AMD EPYC).", "melt, quench and vibrations of the glass with PET-MAD, 6 runs (100 atoms): 794 to 1,457 s each on 4 vCPUs (AMD EPYC, Intel Xeon).", "r²SCAN relaxation of the glass in our DFT code, 6 runs (100 atoms): 71 to 793 s each on 16 vCPUs (AMD EPYC, Intel Xeon).", "levels of the glass in our DFT code, once with HSE06 and twice with dielectric-dependent PBE0, 6 runs (100 atoms): 268 to 374 s each on 16 vCPUs (AMD EPYC, Intel Xeon).", "melt and quench of the insulator on the channel with PET-MAD, 10 runs (219 atoms): 1,031 to 1,773 s each on 16 vCPUs (AMD EPYC).", "r²SCAN relaxation of the stack in our DFT code, 10 runs (219 atoms): 198 to 738 s each on 16 vCPUs (AMD EPYC, Intel Xeon)."]}